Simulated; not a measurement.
{"formula": "Ca3Pd8Sb", "space_group": "R3m", "property": "relaxed structure and formation energy", "method": {"name": "r²SCAN", "program": "dft", "known_error": "On alloys and other crystals with few anions or none in our tests, it missed measured formation enthalpies by 0.05 eV per atom and volumes by 1.5% on average. Its competing phases and elements may have used any of our builds. Put on one zero, their energies agreed within 0.13 meV per atom in nine of ten, but about one magnetic run in fifty ended in another state."}, "notes": ["The values with spin–orbit coupling rest on a further run, with no atom moved. All the others leave it out.", "The hull is built from a list of measured and predicted phases of these elements, in the same method. Most of those were relaxed by a learned potential and then loosely by DFT, which in a few left the potential's cell as it was.", "In our tests the cohesive energies of 22 transition metals missed by 0.4 eV per atom on average, and a compound carries its elements' errors in proportion.", "The states at the Fermi level are averaged over about 0.1 eV.", "A label such as Ca1 counts that element's sites, in the structure's order.", "The formation energy is relative to fcc Ca, fcc Pd (ferromagnetic in r²SCAN, unlike the real metal; the moments lower that metal by about 10 meV per Pd atom) and rhombohedral Sb.", "Our list of phases has no other structure of this formula, so none was compared."], "structure": {"cell": {"a": 5.431, "c": 26.477}, "sites": [["Ca", "3a", 0, 0, 0], ["Ca", "3a", 0, 0, 0.1307], ["Ca", "3a", 0, 0, 0.5176], ["Pd", "3a", 0, 0, 0.3159], ["Pd", "3a", 0, 0, 0.8172], ["Pd", "9b", 0.1651, 0.8349, 0.4018], ["Pd", "9b", 0.1665, 0.8335, 0.8997], ["Sb", "3a", 0, 0, 0.6493]], "relaxed_in": "r²SCAN", "before_relaxation": {"source": "a calculated one from the Alexandria database", "space_group": "R3m", "cell": {"a": 5.479, "c": 26.616}, "sites": [["Ca", "3a", 0, 0, 0], ["Ca", "3a", 0, 0, 0.13], ["Ca", "3a", 0, 0, 0.5155], ["Pd", "3a", 0, 0, 0.3154], ["Pd", "3a", 0, 0, 0.8165], ["Pd", "9b", 0.1654, 0.8346, 0.4005], ["Pd", "9b", 0.1663, 0.8337, 0.8994], ["Sb", "3a", 0, 0, 0.6466]]}}, "values": {"formation_energy_eV_per_atom": -0.588, "energy_above_hull_meV_per_atom": 92, "cohesive_energy_eV_per_atom": 4.05, "band_gap_eV": 0.0, "states_at_fermi_level_per_eV_per_atom": 0.6, "unenhanced_sommerfeld_coefficient_mJ_per_K2_per_mol_of_atoms": 1.42, "density_g_per_cm3": 8.05, "volume_Å3_per_atom": 18.79, "magnetic_order": "none", "formation_energy_with_spin_orbit_eV_per_atom": -0.584, "band_gap_with_spin_orbit_eV": 0.0, "states_at_fermi_level_with_spin_orbit_per_eV_per_atom": 0.61, "dimensions_of_bonding": 3, "is_polar": true, "nearest_neighbours_Å": {"Pd–Pd": 2.69, "Pd–Sb": 2.77, "Ca–Pd": 3.01}, "neighbours": {"Ca1": "12 Pd (3 at 3.08, 3 at 3.17 and 6 at 3.27 Å), 3 Sb at 3.17 Å and 1 Ca at 3.46 Å", "Ca2": "12 Pd (3 at 3.13 and 9 at 3.18 Å) and 4 Ca (3 at 3.44 and 1 at 3.46 Å)", "Ca3": "12 Pd (6 at 3.01, 3 at 3.26 and 3 at 3.44 Å), 3 Ca at 3.44 Å and 1 Sb at 3.49 Å", "Pd1": "6 Pd (3 at 2.70 and 3 at 2.75 Å), 3 Sb at 3.14 Å and 3 Ca at 3.17 Å [distorted icosahedron]", "Pd2": "6 Pd at 2.69 Å and 6 Ca (3 at 3.18 and 3 at 3.26 Å) [icosahedron]", "Pd3": "6 Pd (3 at 2.69, 2 at 2.74 and 1 at 2.75 Å), 1 Sb at 2.77 Å and 5 Ca (2 at 3.18, 2 at 3.27 and 1 at 3.44 Å) [icosahedron]", "Pd4": "6 Pd at 2.69 to 2.72 Å, 4 Ca (2 at 3.01, 1 at 3.08 and 1 at 3.13 Å) and 2 Sb at 3.49 Å [distorted icosahedron]", "Sb": "12 Pd (3 at 2.77, 3 at 3.14 and 6 at 3.49 Å) and 4 Ca (3 at 3.17 and 1 at 3.49 Å)"}, "lowest_mixture_of_other_formulas": [{"formula": "CaPd2", "space_group": "Fd-3m", "share_of_atoms": 0.5, "formation_energy_eV_per_atom": -0.716, "structure_is_from": "the Materials Project"}, {"formula": "Ca2Pd9Sb3", "space_group": "Cmcm", "share_of_atoms": 0.389, "formation_energy_eV_per_atom": -0.666, "structure_is_by_analogy": true}, {"formula": "CaPd3", "space_group": "R-3m", "share_of_atoms": 0.111, "formation_energy_eV_per_atom": -0.571, "structure_is_by_analogy": true}], "energy_above_that_mixture_meV_per_atom": 92}, "notes_on_the_results": {"notes": ["DFT reaches this structure both by itself and after a learned potential has taken the relaxation's first steps. No distortion of lower symmetry was looked for, except any that an order of spins or orbitals brings, so the crystal may be unstable against one.", "No lower state came from starting with parallel spins."]}, "run_times": {"relaxation_and_ground_state": ["The learned potential PET-MAD, first guess at the structure, which DFT may not use (12 atoms): 9 s on 4 vCPUs (AMD EPYC).", "r²SCAN single point, 6 runs (12 atoms): from 24 s (49 k-points, spin-polarised) to 2.1 min (500 k-points) on 4 vCPUs (Intel Xeon), summing to 6.2 min.", "r²SCAN relaxation (12 atoms, 196 k-points, 6 steps): 22 s on 16 vCPUs (Intel Xeon).", "r²SCAN relaxation (12 atoms, 64 k-points, 5 steps): 28 s on 4 vCPUs (Intel Xeon).", "r²SCAN single point with band energies (12 atoms, 196 k-points, bands at 98 k-points): 24 s on 16 vCPUs (Intel Xeon).", "r²SCAN single point with density of states (12 atoms, 108 k-points, 864-point k-mesh for the density of states): 22 s on 16 vCPUs (Intel Xeon).", "r²SCAN+SOC single point with density of states (12 atoms, 108 k-points, 864-point k-mesh for the density of states): 1.8 min on 16 vCPUs (Intel Xeon).", "Together these used 74 vCPU-minutes."]}}